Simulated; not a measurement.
{"material": "amorphous SiO₂/largely crystalline HfO₂ with an oxide layer of 50% Mo and 50% Tm", "family": "dipole layers between amorphous silica and largely crystalline hafnia", "design": {"dopant": "Mo", "codopant": "Tm", "share": 50}, "added_cations_1e14_per_cm2": {"Mo": 3.63, "Tm": 3.63}, "method": "Learned potentials made this structure. NEP89 quenched the two films, and PET-MAD relaxed them, and then, with every mass set to 25 u, melted the middle of the stack at 5000 K, held it at 3200 K for 4.5 ps, cooled it to 1400 K in 9 ps and then to 100 K, and relaxed it. r²SCAN in our DFT code at 500 eV (PAW, Γ point, dipole correction) then relaxed it for up to 12 steps, towards 0.12 eV/Å. Atoms tagged 0 stayed where the potentials put them, and those tagged 2 moved as one body. The undoped stacks' and crystalline oxides' values were calculated beforehand in our DFT code, with the same PAW files. A threshold shift is the vacuum step of a blank, which is the same stack with a layer of HfO₂, less this stack's. The learned potential is poor for open 4f shells, so it melted Lu in place of Tm, and only the DFT relaxation tells the two apart. There Tm is trivalent, with its 4f electrons held in the core, so their levels are left out of the gap.", "check_against_measurements": "This method missed its check: for six elements, differences between mean shifts were 0.32 V off, where 0.25 was allowed and predicting no change gives 0.44. That supports a large change's direction, and not its size. The other quantities are unchecked. No measured shift was compared for Mo. No measured shift was compared for Tm.", "limits": "There is no silicon channel, gate metal or fixed charge, and the layer was put at the interface by hand. The potentials have no explicit long-range electrostatics. PET-MAD's energies favour large dipoles more than r²SCAN's do, so it probably exaggerates differences between layers. The slab's free faces can set its gap. The melt's height is fixed by an assumed volume for each oxide, which the added thickness mostly repeats.", "note": "This is one small glass. Its step scatters from glass to glass by 0.6 to 1.2 V, depending on the layer, so only the mean of many is a prediction. A state's shares are as our DFT code divides it among the atoms, and another division would give other shares.", "caution": "Some of these results are doubtful; see the notes after them.", "zero_of_the_shifts": "The blank only adds HfO₂ to HfO₂, which should shift nothing, yet its vacuum step lies 0.26 ± 0.05 V from that of the stack with no layer, for an unknown cause. So the zero of these shifts is unsure by about that much, and those from the blank were mostly more negative than the measured ones. This layer's mean shift is negative from the blank and positive from the stack with no layer, so the calculation doesn't show which way it moves a threshold.", "threshold_shift_of_all_cells_V": {"mean": -0.023, "standard_error": 0.073, "cells": 126, "mean_from_the_stack_with_no_layer": 0.239}, "r2SCAN": {"vacuum_step_hafnia_less_silica_eV": -0.397, "slab_gap_eV": 1.893, "highest_filled_state_shares": {"O": 0.96, "Si": 0.0, "Hf": 0.04, "Tm": 0.0, "Mo": 0.0}, "lowest_empty_state_shares": {"O": 0.38, "Si": 0.01, "Hf": 0.0, "Tm": 0.01, "Mo": 0.6}, "threshold_shift_V": -0.579, "largest_force_left_eV_per_angstrom": 0.105, "dopants": {"Mo": {"effective_coordination_number": 4.09, "oxygen_bond_angstrom": 1.794, "share_of_its_oxygens_on_Si": 0.22, "share_of_its_oxygens_on_Hf": 0.56}, "Tm": {"effective_coordination_number": 5.43, "oxygen_bond_angstrom": 2.233, "share_of_its_oxygens_on_Si": 0.53, "share_of_its_oxygens_on_Hf": 0.58}}, "Si_O_Si_bridges": 40, "oxygens_on_one_Si": 16, "O_O_bonds": 0}, "structure_from_the_learned_potentials": {"cell_angstrom": [10.5, 10.5, 30.0], "elements": "O O O O O O Si O Si Si Si O O O O O Si Si Si O O O O O O Si Si Si O O O Si O O O O Si O O O O Si O O O O Si Si O O Si Si O O Si O O O O O Si Si Si Si O O O Si O O O Si O O Hf O O Hf O Hf O O O Hf O Hf O O O O Hf O Hf Hf Hf Hf O O O O O O Hf O O O Hf O Hf O O O O Hf O O Hf Hf O O O Hf O O Hf O Hf O O O Hf Hf O O O Hf Hf O O O O Hf O O Tm Mo O Tm O O O O O Tm O O O Mo O O O Tm O O O O Mo O Mo O", "tags": "10111001101101000101001001100010000101111001000010001111001111100101010121112212222122111221211121121122211112112222121221122112211122122111222111111111111111111111111111", "positions_angstrom": [[6.451, 8.916, 17.501], [5.072, 6.774, 6.415], [4.251, 7.156, 9.832], [1.942, 10.465, 12.432], [3.685, 3.585, 12.807], [7.881, 7.636, 6.078], [1.552, 8.604, 6.421], [5.412, 5.625, 12.484], [3.139, 5.93, 9.574], [4.148, 9.952, 6.253], [7.766, 9.342, 10.604], [1.57, 6.432, 9.526], [2.979, 3.093, 6.322], [1.877, 2.286, 11.171], [3.766, 5.393, 8.145], [9.77, 1.144, 8.51], [4.413, 2.364, 6.554], [6.763, 5.347, 11.631], [8.202, 1.289, 8.914], [3.14, 4.668, 10.586], [1.189, 4.68, 7.904], [5.832, 3.13, 6.246], [0.95, 2.181, 15.094], [2.469, 7.542, 7.285], [9.342, 5.638, 5.357], [8.845, 6.517, 17.429], [2.02, 0.633, 11.012], [9.357, 4.074, 5.804], [6.7, 7.83, 8.27], [0.802, 9.751, 7.284], [0.027, 6.648, 12.316], [0.252, 5.694, 8.765], [4.373, 0.968, 5.706], [9.897, 6.681, 7.765], [2.63, 5.498, 5.822], [9.72, 5.599, 10.069], [3.447, 0.871, 8.707], [7.795, 2.202, 10.151], [0.857, 10.321, 10.103], [7.644, 6.667, 16.356], [3.38, 5.726, 14.389], [7.42, 2.819, 6.526], [1.883, 1.278, 8.524], [7.4, 3.884, 11.927], [0.444, 3.66, 5.716], [4.423, 2.023, 8.142], [1.805, 4.212, 6.448], [0.62, 0.262, 8.523], [7.788, 10.242, 9.28], [3.784, 10.035, 7.846], [9.432, 7.019, 6.225], [6.34, 7.835, 6.692], [3.072, 0.542, 15.313], [9.009, 8.275, 10.645], [5.883, 7.33, 9.667], [9.818, 7.814, 17.111], [8.34, 2.939, 5.118], [7.462, 1.465, 7.459], [8.12, 6.194, 12.073], [3.509, 0.507, 10.282], [2.45, 3.7, 11.73], [9.402, 6.822, 11.214], [4.418, 4.839, 13.525], [3.541, 6.37, 6.87], [8.438, 3.956, 7.202], [6.396, 8.473, 10.716], [2.795, 9.296, 5.548], [6.29, 7.534, 16.629], [5.598, 9.187, 6.128], [7.863, 10.489, 11.781], [0.24, 7.899, 5.681], [9.759, 8.883, 15.824], [7.765, 3.114, 22.864], [0.482, 9.82, 16.429], [10.484, 1.088, 18.493], [1.944, 1.2, 17.7], [7.765, 10.115, 22.865], [3.927, 1.36, 23.361], [1.246, 3.576, 17.138], [1.261, 6.609, 24.456], [7.809, 1.362, 24.821], [10.293, 6.611, 23.062], [10.292, 3.111, 23.065], [7.505, 0.234, 17.127], [2.556, 4.86, 24.833], [1.262, 3.109, 24.457], [6.297, 1.766, 13.075], [5.417, 7.76, 15.312], [6.692, 8.697, 20.387], [7.808, 4.861, 24.82], [6.516, 3.108, 24.451], [8.914, 5.006, 21.194], [9.179, 4.86, 23.349], [2.538, 3.041, 20.711], [4.94, 4.898, 19.091], [1.266, 8.577, 18.013], [0.115, 1.359, 24.877], [9.093, 2.238, 13.002], [3.858, 3.006, 16.172], [5.369, 1.358, 24.882], [2.517, 8.165, 14.553], [5.953, 4.021, 17.503], [1.262, 10.108, 24.457], [0.115, 4.861, 24.879], [2.515, 6.613, 22.875], [9.237, 1.487, 16.728], [9.761, 3.254, 20.601], [9.471, 2.945, 18.749], [7.745, 6.781, 20.757], [10.291, 10.109, 23.066], [3.629, 4.859, 21.204], [0.658, 9.88, 19.25], [5.04, 10.109, 23.069], [6.516, 6.608, 24.45], [2.556, 1.363, 24.834], [5.368, 8.358, 24.882], [1.259, 5.29, 18.113], [9.179, 1.36, 23.349], [0.98, 7.046, 19.313], [2.514, 3.114, 22.874], [7.766, 6.613, 22.864], [3.557, 7.313, 15.933], [6.485, 5.868, 10.113], [2.556, 8.362, 24.831], [3.928, 8.359, 23.36], [3.914, 1.496, 21.136], [9.956, 3.362, 16.146], [5.369, 4.859, 24.882], [7.808, 8.361, 24.819], [9.102, 1.398, 21.216], [2.368, 6.462, 20.768], [8.113, 10.067, 20.767], [0.114, 8.358, 24.879], [5.04, 3.109, 23.069], [7.86, 3.602, 15.715], [6.516, 10.108, 24.451], [9.179, 8.359, 23.349], [10.13, 4.743, 14.63], [1.102, 4.549, 20.233], [3.848, 3.091, 19.193], [5.04, 6.608, 23.068], [3.927, 4.859, 23.361], [2.514, 10.115, 22.875], [5.76, 0.994, 18.507], [4.988, 8.188, 19.253], [2.446, 1.948, 16.155], [6.476, 0.911, 21.018], [9.657, 4.384, 12.655], [5.86, 6.267, 20.165], [9.781, 5.214, 17.293], [8.328, 9.572, 15.744], [9.058, 8.34, 21.243], [8.317, 6.639, 18.899], [1.508, 9.937, 14.303], [8.57, 0.071, 18.815], [5.236, 6.633, 17.578], [1.706, 6.485, 16.551], [6.161, 3.258, 15.94], [0.943, 2.001, 20.175], [3.135, 5.769, 18.871], [6.27, 1.486, 15.998], [1.109, 6.38, 14.138], [6.225, 3.45, 20.076], [3.553, 8.0, 20.839], [3.228, 8.543, 17.609], [5.545, 4.218, 14.544], [5.426, 1.866, 20.009], [1.246, 4.431, 12.488], [7.644, 1.842, 12.077], [10.359, 8.297, 14.47]]}, "structure_after_r2SCAN": {"cell_angstrom": [10.5, 10.5, 30.0], "elements": "O O O O O O Si O Si Si Si O O O O O Si Si Si O O O O O O Si Si Si O O O Si O O O O Si O O O O Si O O O O Si Si O O Si Si O O Si O O O O O Si Si Si Si O O O Si O O O Si O O Hf O O Hf O Hf O O O Hf O Hf O O O O Hf O Hf Hf Hf Hf O O O O O O Hf O O O Hf O Hf O O O O Hf O O Hf Hf O O O Hf O O Hf O Hf O O O Hf Hf O O O Hf Hf O O O O Hf O O Tm Mo O Tm O O O O O Tm O O O Mo O O O Tm O O O O Mo O Mo O", "tags": "10111001101101000101001001100010000101111001000010001111001111100101010121112212222122111221211121121122211112112222121221122112211122122111222111111111111111111111111111", "positions_angstrom": [[6.702, 8.708, 17.517], [5.072, 6.774, 6.415], [4.3, 7.125, 9.849], [1.98, 10.443, 12.443], [3.809, 3.494, 12.768], [7.881, 7.636, 6.078], [1.552, 8.604, 6.421], [5.525, 5.533, 12.497], [3.165, 5.92, 9.587], [4.148, 9.952, 6.253], [7.831, 9.331, 10.599], [1.594, 6.418, 9.524], [2.979, 3.093, 6.322], [1.914, 2.276, 11.176], [3.766, 5.393, 8.145], [9.77, 1.144, 8.51], [4.413, 2.364, 6.554], [6.872, 5.322, 11.629], [8.202, 1.289, 8.914], [3.193, 4.644, 10.577], [1.189, 4.68, 7.904], [5.832, 3.13, 6.246], [1.188, 1.949, 15.148], [2.469, 7.542, 7.285], [9.342, 5.638, 5.357], [9.095, 6.318, 17.477], [2.036, 0.618, 11.025], [9.357, 4.074, 5.804], [6.7, 7.83, 8.27], [0.802, 9.751, 7.284], [0.096, 6.601, 12.349], [0.252, 5.694, 8.765], [4.373, 0.968, 5.706], [9.897, 6.681, 7.765], [2.63, 5.498, 5.822], [9.751, 5.596, 10.078], [3.447, 0.871, 8.707], [7.782, 2.192, 10.144], [0.867, 10.322, 10.102], [7.909, 6.469, 16.381], [3.561, 5.589, 14.408], [7.42, 2.819, 6.526], [1.883, 1.278, 8.524], [7.552, 3.876, 11.91], [0.444, 3.66, 5.716], [4.423, 2.023, 8.142], [1.805, 4.212, 6.448], [0.62, 0.262, 8.523], [7.819, 10.223, 9.263], [3.784, 10.035, 7.846], [9.432, 7.019, 6.225], [6.34, 7.835, 6.692], [3.306, 0.344, 15.402], [9.074, 8.258, 10.651], [5.931, 7.317, 9.688], [10.073, 7.62, 17.169], [8.34, 2.939, 5.118], [7.462, 1.465, 7.459], [8.185, 6.203, 12.104], [3.514, 0.489, 10.273], [2.546, 3.667, 11.736], [9.474, 6.813, 11.249], [4.583, 4.694, 13.542], [3.541, 6.37, 6.87], [8.438, 3.956, 7.202], [6.457, 8.466, 10.722], [2.795, 9.296, 5.548], [6.542, 7.325, 16.648], [5.598, 9.187, 6.128], [7.962, 10.48, 11.766], [0.24, 7.899, 5.681], [9.998, 8.703, 15.904], [7.972, 2.941, 22.904], [0.716, 9.647, 16.505], [10.706, 0.912, 18.586], [2.183, 1.026, 17.793], [7.971, 9.942, 22.905], [4.133, 1.187, 23.402], [1.493, 3.39, 17.166], [1.467, 6.436, 24.497], [8.015, 1.189, 24.862], [10.499, 6.438, 23.103], [10.498, 2.938, 23.105], [7.727, 0.054, 17.178], [2.762, 4.687, 24.873], [1.468, 2.936, 24.497], [6.424, 1.768, 13.087], [5.673, 7.55, 15.324], [6.91, 8.523, 20.404], [8.015, 4.689, 24.86], [6.722, 2.936, 24.491], [9.14, 4.844, 21.234], [9.385, 4.687, 23.389], [2.78, 2.87, 20.748], [5.219, 4.702, 19.095], [1.513, 8.424, 18.079], [0.321, 1.187, 24.918], [9.239, 2.211, 12.949], [4.104, 2.808, 16.209], [5.575, 1.186, 24.923], [2.752, 8.057, 14.537], [6.24, 3.824, 17.485], [1.468, 9.936, 24.498], [0.321, 4.688, 24.919], [2.721, 6.44, 22.916], [9.453, 1.332, 16.778], [9.99, 3.093, 20.654], [9.701, 2.772, 18.81], [7.972, 6.607, 20.8], [10.498, 9.936, 23.106], [3.844, 4.678, 21.255], [0.898, 9.703, 19.328], [5.246, 9.937, 23.11], [6.722, 6.436, 24.491], [2.762, 1.19, 24.874], [5.574, 8.185, 24.922], [1.543, 5.119, 18.129], [9.385, 1.187, 23.39], [1.233, 6.859, 19.317], [2.72, 2.941, 22.914], [7.972, 6.44, 22.904], [3.788, 7.211, 15.919], [6.565, 5.861, 10.12], [2.763, 8.189, 24.871], [4.134, 8.186, 23.4], [4.139, 1.329, 21.171], [10.206, 3.178, 16.175], [5.575, 4.686, 24.922], [8.014, 8.188, 24.859], [9.322, 1.221, 21.237], [2.599, 6.275, 20.809], [8.317, 9.896, 20.812], [0.32, 8.185, 24.919], [5.246, 2.936, 23.11], [8.105, 3.429, 15.625], [6.722, 9.935, 24.492], [9.386, 8.187, 23.389], [10.365, 4.601, 14.686], [1.345, 4.376, 20.237], [4.094, 2.919, 19.223], [5.246, 6.436, 23.108], [4.133, 4.686, 23.401], [2.72, 9.943, 22.915], [5.987, 0.765, 18.54], [5.214, 7.983, 19.265], [2.686, 1.761, 16.242], [6.684, 0.74, 21.07], [9.757, 4.377, 12.722], [6.094, 6.079, 20.185], [10.037, 5.021, 17.339], [8.577, 9.397, 15.805], [9.266, 8.169, 21.282], [8.549, 6.442, 18.939], [1.694, 9.847, 14.356], [8.805, -0.118, 18.85], [5.49, 6.429, 17.59], [1.977, 6.312, 16.548], [6.413, 3.083, 15.911], [1.172, 1.83, 20.244], [3.406, 5.586, 18.91], [6.52, 1.314, 16.008], [1.338, 6.255, 14.153], [6.473, 3.25, 20.074], [3.773, 7.813, 20.86], [3.473, 8.381, 17.629], [5.707, 4.05, 14.539], [5.645, 1.674, 20.03], [1.38, 4.434, 12.52], [7.758, 1.831, 12.069], [10.608, 8.143, 14.544]]}, "notes_on_the_results": {"known_limit": "Where our DFT code holds a lanthanide's 4f shell in the core, it uses pslibrary's PAW files with an added f projector. That projector was set by agreement with VASP, so a repeat in VASP isn't wholly independent. "}, "run_times": ["melt and quench of 2 cells with the learned potential PET-MAD, 64 runs (170 atoms): 2,460 to 6,256 s each on 4 vCPUs (AMD EPYC, Intel Xeon).", "r²SCAN relaxation in our DFT code, 127 runs (170 atoms): 142 to 1,276 s each on 16 vCPUs (AMD EPYC, Intel Xeon).", "HSE06 single point in our DFT code, 4 runs (170 atoms): 620 to 1,234 s each on 16 vCPUs (AMD EPYC, Intel Xeon)."]}